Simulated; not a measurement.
{"material": "W on AlN(0001)", "family": "contacts to nitride semiconductors", "design": {"semiconductor": "AlN", "face": "(0001)", "contact": "W"}, "name": "W on AlN(0001)", "semiconductor": "AlN", "semiconductor_face": "(0001)", "contact": "W", "contact_structure": "bcc", "contact_space_group": "Im-3m", "spin": "none, so any magnetic order is left out", "terminating_element": null, "segregated_element": null, "method": "Periodic cells of alternating semiconductor and contact, each with two interfaces and its own orientation of the contact, which takes the strain. The learned potential PET-MAD chose each cell's endings and arrangement. Our DFT code then relaxed all but the semiconductor's middle in r²SCAN (PAW, 480 eV). A barrier joins r²SCAN's Fermi level to the bulk's HSE06 band edges through the electrostatic potential in that middle, with spin–orbit coupling in the valence edge. It is the named face's, and the interface energy is the mean of that face's and the opposite one's. The interface energy is against the bulk semiconductor and the strained contact, whose strain energy is the learned potential's, at the chemical potentials given, which are in the middle of any range that is left free, and against the pure element for any added atoms. That with no reservoir has each cell at the potentials that favour it least, of those that the two crystals allow. A relaxation has settled once its forces are under 0.12 eV/Å and the next step promises under 0.03 eV, or once they are under 0.35 eV/Å and two steps have gained under 0.03 eV.", "check_against_measurements": {"summary": "This method failed its comparison with measurements on such contacts. Against published electron barriers of 13 contacts on GaN and AlN, it was 1.16 eV off (root mean square), though studies of n-type and p-type layers differ by more than that among themselves. Within one study, the difference between two contacts was 1.00 eV off, which is worse than the 0.42 eV of predicting none. AlGaN₂, BN, most compounds and interface energies are unchecked. That comparison came before the search was made to favour stoichiometric faces, and a rerun of most of its cases was still worse than predicting none. The calculated gaps of GaN and AlN are 3.15 and 5.61 eV, against a measured 3.43 (Liu et al., MRS Proceedings) and 6.02 (Physical Review B 82, 075208, 2010). So these values are this method's, and aren't known to be a real contact's.", "properties": {}}, "notes": ["on this polar face the barrier is rough, as the potential's slope in the semiconductor's middle is followed in a straight line to the face", "every interface is clean and at 0 K; the search lets the outer 3 to 4 Å of each crystal mix, which for a reactive metal can take up most or all of the contact, as that may be only 11 Å thick", "the search is short and can miss the lowest arrangement, and the barriers have no image lowering or band bending", "the k-mesh is shifted to leave out the zone's centre, so states at a band's very edge aren't sampled; a negative barrier means that the Fermi level lies in the band, and its size is rough", "VASP supplied the band edges' small steps from the k-mesh to the true extrema, and the spin–orbit shift", "in choosing the cells, any more or less N than a stoichiometric face has was priced at whichever end of the semiconductor's range of chemical potentials favours it least", "the search could add or remove outer atoms, so the element that meets the contact needn't be the one that usually ends this face"], "electron_barrier_eV": 2.79, "hole_barrier_eV": 2.82, "hse06_band_gap_eV": 5.61, "interface_energy_J_per_m2": 3.39, "interface_energy_with_no_reservoir_J_per_m2": 3.39, "values_are": "means over the cells", "cells_without_a_result": 0, "barrier_standard_error_eV": 0.15, "barrier_standard_error_is": "from these cells' scatter", "chemical_potentials_against_the_elements_eV": {"Al": -1.63, "N": -1.63, "W": 0.0}, "cells": [{"contact_face": "(110)", "contact_strains_percent": [5.0, -2.0], "area_angstrom2": 58.5, "formula": "Al63N63W48", "electron_barrier_eV": 2.78, "hole_barrier_eV": 2.83, "interface_energy_J_per_m2": 3.18, "rough_electron_barrier_at_the_opposite_face_eV": 2.51, "k_mesh": [6, 4, 1], "largest_force_eV_per_angstrom": 0.057, "relaxation_settled": true, "thickest_mixed_layer_angstrom": 0.0, "contact_atoms": 48, "contact_atoms_over_3.6_angstrom_from_the_semiconductors": 32, "structure_from_the_learned_potential": {"lattice_angstrom": [[0.0, 5.38, 0.0], [-10.871, -2.69, 0.0], [1.022, 0.648, 36.067]], "species": ["W", "W", "W", "W", "W", "W", "W", "W", "W", "W", "W", "W", "W", "W", "W", "W", "N", "N", "N", "N", "N", "N", "N", "Al", "Al", "Al", "Al", "Al", "Al", "Al", "N", "N", "N", "N", "N", "N", "N", "Al", "Al", "Al", "Al", "Al", "Al", "Al", "N", "N", "N", "N", "N", "N", "N", "Al", "Al", "Al", "Al", "Al", "Al", "Al", "N", "N", "N", "N", "N", "N", "N", "Al", "Al", "Al", "Al", "Al", "Al", "Al", "N", "N", "N", "N", "N", "N", "N", "Al", "Al", "Al", "Al", "Al", "Al", "Al", "N", "N", "N", "N", "N", "N", "N", "Al", "Al", "Al", "Al", "Al", "Al", "Al", "N", "N", "N", "N", "N", "N", "N", "Al", "Al", "Al", "Al", "Al", "Al", "Al", "N", "N", "N", "N", "N", "N", "N", "Al", "Al", "Al", "Al", "Al", "Al", "Al", "N", "N", "N", "N", "N", "N", "N", "Al", "Al", "Al", "Al", "Al", "Al", "Al", "W", "W", "W", "W", "W", "W", "W", "W", "W", "W", "W", "W", "W", "W", "W", "W", "W", "W", "W", "W", "W", "W", "W", "W", "W", "W", "W", "W", "W", "W", "W", "W"], "cartesian_positions_angstrom": [[-7.441, -0.767, -14.544], [-8.797, 1.596, -14.531], [-4.713, -0.094, -14.517], [-1.98, 0.598, -14.518], [-0.611, 3.623, -14.52], [-6.069, 2.264, -14.516], [-10.139, -1.423, -14.519], [-3.351, 2.932, -14.502], [-6.766, 0.624, -12.404], [-2.644, 4.6, -12.393], [-5.399, 3.721, -12.34], [-4.011, 1.472, -12.315], [-8.086, 2.988, -12.314], [-1.302, 2.268, -12.307], [-10.818, 2.54, -12.254], [-9.428, 0.053, -12.252], [-4.651, 2.682, -10.375], [-3.099, 0.016, -10.348], [-6.214, -0.01, -10.33], [-7.781, 2.716, -10.218], [-1.525, 2.662, -10.211], [-10.862, 2.671, -10.176], [-9.322, 0.009, -10.175], [-6.212, 1.808, -9.708], [-4.635, -0.877, -9.702], [-1.532, 4.466, -9.66], [-3.072, 1.801, -9.662], [-7.764, -0.882, -9.657], [-9.308, 1.795, -9.632], [-10.852, -0.916, -9.625], [-4.658, -0.902, -7.827], [-6.203, 1.791, -7.82], [-3.119, 1.787, -7.796], [-1.569, 4.48, -7.78], [-7.754, -0.891, -7.772], [-9.314, 1.793, -7.748], [-10.871, -0.901, -7.744], [-6.207, 0.004, -7.178], [-4.665, 2.689, -7.179], [-7.758, 2.691, -7.171], [-3.112, -0.004, -7.169], [-1.557, 2.685, -7.163], [-0.003, 5.373, -7.155], [-9.313, -0.002, -7.154], [-9.315, -0.004, -5.269], [-6.205, 0.002, -5.29], [-7.757, 2.689, -5.282], [-3.112, -0.001, -5.286], [-4.661, 2.692, -5.293], [-0.005, -0.006, -5.271], [-1.56, 2.688, -5.279], [-0.001, 1.791, -4.674], [-7.761, -0.897, -4.675], [-9.316, 1.792, -4.674], [-4.66, -0.897, -4.673], [-6.21, 1.793, -4.674], [-1.557, 4.481, -4.672], [-3.11, 1.793, -4.674], [0.0, 1.793, -2.781], [-7.765, -0.897, -2.781], [-9.318, 1.793, -2.781], [-4.659, -0.897, -2.781], [-6.212, 1.793, -2.781], [-1.553, 4.483, -2.781], [-3.106, 1.793, -2.781], [-9.318, 0.0, -2.193], [-6.212, 0.0, -2.193], [-7.765, 2.69, -2.193], [-3.106, 0.0, -2.193], [-4.659, 2.69, -2.193], [0.0, 0.0, -2.193], [-1.553, 2.69, -2.193], [-9.318, 0.0, -0.294], [-6.212, 0.0, -0.294], [-7.765, 2.69, -0.294], [-3.106, 0.0, -0.294], [-4.659, 2.69, -0.294], [0.0, 0.0, -0.294], [-1.553, 2.69, -0.294], [0.0, 1.793, 0.294], [-7.765, -0.897, 0.294], [-9.318, 1.793, 0.294], [-4.659, -0.897, 0.294], [-6.212, 1.793, 0.294], [-1.553, 4.483, 0.294], [-3.106, 1.793, 0.294], [0.0, 1.793, 2.193], [-7.765, -0.897, 2.193], [-9.318, 1.793, 2.193], [-4.659, -0.897, 2.193], [-6.212, 1.793, 2.193], [-1.553, 4.483, 2.193], [-3.106, 1.793, 2.193], [-9.318, 0.0, 2.781], [-6.212, 0.0, 2.781], [-7.765, 2.69, 2.781], [-3.106, 0.0, 2.781], [-4.659, 2.69, 2.781], [0.0, 0.0, 2.781], [-1.553, 2.69, 2.781], [-9.313, -0.004, 4.685], [-6.21, -0.001, 4.693], [-7.76, 2.686, 4.689], [-3.111, 0.006, 4.686], [-4.662, 2.693, 4.691], [0.0, -0.001, 4.682], [-1.557, 2.693, 4.683], [-0.003, 1.796, 5.253], [-7.76, -0.902, 5.265], [-9.316, 1.79, 5.257], [-4.657, -0.895, 5.275], [-6.207, 1.79, 5.273], [-1.559, 4.489, 5.258], [-3.11, 1.799, 5.268], [-0.007, 1.8, 7.155], [-1.564, 4.504, 7.162], [-9.315, 1.782, 7.167], [-3.112, 1.811, 7.182], [-7.755, -0.916, 7.185], [-6.202, 1.783, 7.2], [-4.655, -0.892, 7.2], [-0.001, 0.005, 7.718], [-9.319, -0.018, 7.722], [-1.553, 2.715, 7.73], [-7.766, 2.666, 7.744], [-3.105, 0.026, 7.758], [-6.212, -0.012, 7.761], [-4.658, 2.698, 7.77], [-10.85, -2.675, 9.621], [-9.307, -0.044, 9.636], [-1.539, 2.755, 9.641], [-7.761, 2.625, 9.685], [-3.104, 0.066, 9.698], [-6.216, -0.033, 9.716], [-4.665, 2.711, 9.728], [-9.34, 1.741, 10.25], [-10.874, -0.882, 10.263], [-7.781, -0.964, 10.261], [-1.517, 4.558, 10.294], [-6.201, 1.757, 10.291], [-3.055, 1.874, 10.314], [-4.624, -0.869, 10.312], [-6.392, -0.081, 12.577], [-7.786, 2.322, 12.606], [-5.004, 2.876, 12.624], [-9.154, -0.717, 12.703], [-3.652, 0.481, 12.71], [-10.516, 1.582, 12.788], [-2.317, 3.507, 12.789], [-0.986, 1.19, 12.81], [-7.066, -1.613, 14.811], [-5.729, 1.4, 14.815], [-8.41, 0.752, 14.845], [-4.386, -0.969, 14.858], [-9.771, -2.275, 14.891], [-3.032, 2.047, 14.911], [-0.28, 2.749, 14.933], [-1.662, -0.297, 14.943], [-2.339, 3.579, 17.12], [-0.966, 1.23, 17.122], [-5.054, 2.912, 17.088], [-3.702, 0.555, 17.106], [-7.748, 2.247, 17.08], [-6.401, -0.11, 17.078], [-10.464, 1.574, 17.112], [-9.101, -0.777, 17.094], [-3.009, 2.073, 19.339], [-1.647, -0.278, 19.334], [-5.724, 1.401, 19.313], [-4.366, -0.952, 19.329], [-8.435, 0.732, 19.315], [-7.081, -1.63, 19.311], [-0.282, 2.758, 19.328], [-9.792, -2.287, 19.323]]}, "structure_relaxed_in_r2scan": {"lattice_angstrom": [[0.0, 5.38, 0.0], [-10.871, -2.69, 0.0], [1.01, 0.675, 36.1]], "species": ["W", "W", "W", "W", "W", "W", "W", "W", "W", "W", "W", "W", "W", "W", "W", "W", "N", "N", "N", "N", "N", "N", "N", "Al", "Al", "Al", "Al", "Al", "Al", "Al", "N", "N", "N", "N", "N", "N", "N", "Al", "Al", "Al", "Al", "Al", "Al", "Al", "N", "N", "N", "N", "N", "N", "N", "Al", "Al", "Al", "Al", "Al", "Al", "Al", "N", "N", "N", "N", "N", "N", "N", "Al", "Al", "Al", "Al", "Al", "Al", "Al", "N", "N", "N", "N", "N", "N", "N", "Al", "Al", "Al", "Al", "Al", "Al", "Al", "N", "N", "N", "N", "N", "N", "N", "Al", "Al", "Al", "Al", "Al", "Al", "Al", "N", "N", "N", "N", "N", "N", "N", "Al", "Al", "Al", "Al", "Al", "Al", "Al", "N", "N", "N", "N", "N", "N", "N", "Al", "Al", "Al", "Al", "Al", "Al", "Al", "N", "N", "N", "N", "N", "N", "N", "Al", "Al", "Al", "Al", "Al", "Al", "Al", "W", "W", "W", "W", "W", "W", "W", "W", "W", "W", "W", "W", "W", "W", "W", "W", "W", "W", "W", "W", "W", "W", "W", "W", "W", "W", "W", "W", "W", "W", "W", "W"], "cartesian_positions_angstrom": [[-7.429, -0.81, -14.525], [-8.78, 1.56, -14.52], [-4.701, -0.128, -14.516], [-1.958, 0.586, -14.519], [-0.597, 3.606, -14.519], [-6.061, 2.211, -14.509], [-10.125, -1.446, -14.499], [-3.328, 2.915, -14.513], [-6.748, 0.532, -12.352], [-2.622, 4.604, -12.4], [-5.397, 3.609, -12.384], [-3.992, 1.445, -12.358], [-8.054, 2.928, -12.278], [-1.305, 2.292, -12.268], [-10.807, 2.527, -12.253], [-9.413, 0.047, -12.254], [-4.652, 2.69, -10.359], [-3.093, -0.02, -10.332], [-6.226, 0.037, -10.272], [-7.791, 2.738, -10.179], [-1.511, 2.626, -10.186], [-10.854, 2.658, -10.154], [-9.33, 0.01, -10.148], [-6.217, 1.834, -9.692], [-4.648, -0.877, -9.71], [-1.524, 4.447, -9.667], [-3.079, 1.782, -9.673], [-7.77, -0.861, -9.652], [-9.308, 1.789, -9.626], [-10.835, -0.938, -9.614], [-4.662, -0.897, -7.806], [-6.205, 1.806, -7.784], [-3.122, 1.784, -7.784], [-1.566, 4.475, -7.763], [-7.755, -0.881, -7.745], [-9.312, 1.796, -7.722], [-10.869, -0.904, -7.718], [-6.207, 0.013, -7.181], [-4.663, 2.695, -7.181], [-7.76, 2.701, -7.17], [-3.112, -0.007, -7.178], [-1.558, 2.681, -7.172], [-0.003, 5.37, -7.157], [-9.313, 0.002, -7.153], [-9.316, -0.001, -5.256], [-6.204, 0.006, -5.278], [-7.758, 2.692, -5.268], [-3.11, 0.001, -5.28], [-4.658, 2.696, -5.281], [-0.006, -0.006, -5.26], [-1.561, 2.687, -5.272], [-0.002, 1.791, -4.681], [-7.76, -0.894, -4.681], [-9.316, 1.794, -4.68], [-4.659, -0.894, -4.679], [-6.21, 1.797, -4.68], [-1.557, 4.48, -4.679], [-3.109, 1.793, -4.68], [0.0, 1.793, -2.781], [-7.765, -0.897, -2.781], [-9.318, 1.793, -2.781], [-4.659, -0.897, -2.781], [-6.212, 1.793, -2.781], [-1.553, 4.483, -2.781], [-3.106, 1.793, -2.781], [-9.318, 0.0, -2.193], [-6.212, 0.0, -2.193], [-7.765, 2.69, -2.193], [-3.106, 0.0, -2.193], [-4.659, 2.69, -2.193], [0.0, 0.0, -2.193], [-1.553, 2.69, -2.193], [-9.318, 0.0, -0.294], [-6.212, 0.0, -0.294], [-7.765, 2.69, -0.294], [-3.106, 0.0, -0.294], [-4.659, 2.69, -0.294], [0.0, 0.0, -0.294], [-1.553, 2.69, -0.294], [0.0, 1.793, 0.294], [-7.765, -0.897, 0.294], [-9.318, 1.793, 0.294], [-4.659, -0.897, 0.294], [-6.212, 1.793, 0.294], [-1.553, 4.483, 0.294], [-3.106, 1.793, 0.294], [0.0, 1.793, 2.193], [-7.765, -0.897, 2.193], [-9.318, 1.793, 2.193], [-4.659, -0.897, 2.193], [-6.212, 1.793, 2.193], [-1.553, 4.483, 2.193], [-3.106, 1.793, 2.193], [-9.318, 0.0, 2.781], [-6.212, 0.0, 2.781], [-7.765, 2.69, 2.781], [-3.106, 0.0, 2.781], [-4.659, 2.69, 2.781], [0.0, 0.0, 2.781], [-1.553, 2.69, 2.781], [-9.315, -0.006, 4.679], [-6.21, -0.001, 4.683], [-7.762, 2.686, 4.681], [-3.11, 0.005, 4.679], [-4.661, 2.693, 4.682], [0.0, -0.002, 4.678], [-1.556, 2.692, 4.678], [-0.004, 1.793, 5.264], [-7.76, -0.902, 5.272], [-9.316, 1.789, 5.266], [-4.658, -0.895, 5.28], [-6.208, 1.791, 5.278], [-1.559, 4.487, 5.268], [-3.109, 1.797, 5.275], [-0.008, 1.795, 7.157], [-1.565, 4.497, 7.163], [-9.315, 1.78, 7.163], [-3.112, 1.807, 7.175], [-7.756, -0.914, 7.176], [-6.202, 1.785, 7.186], [-4.654, -0.891, 7.186], [-0.002, -0.002, 7.742], [-9.318, -0.019, 7.746], [-1.556, 2.707, 7.758], [-7.763, 2.668, 7.762], [-3.107, 0.022, 7.779], [-6.21, -0.01, 7.777], [-4.657, 2.699, 7.784], [-10.849, -2.684, 9.624], [-9.3, -0.037, 9.637], [-1.538, 2.74, 9.651], [-7.754, 2.642, 9.669], [-3.099, 0.06, 9.692], [-6.206, -0.02, 9.691], [-4.655, 2.716, 9.7], [-9.32, 1.751, 10.266], [-10.862, -0.888, 10.283], [-7.76, -0.949, 10.276], [-1.524, 4.549, 10.31], [-6.194, 1.769, 10.306], [-3.071, 1.87, 10.336], [-4.632, -0.867, 10.334], [-6.386, -0.088, 12.664], [-7.758, 2.312, 12.676], [-5.009, 2.885, 12.696], [-9.128, -0.71, 12.742], [-3.656, 0.5, 12.756], [-10.496, 1.605, 12.81], [-2.317, 3.528, 12.817], [-0.981, 1.213, 12.844], [-7.069, -1.621, 14.881], [-5.722, 1.388, 14.889], [-8.421, 0.747, 14.904], [-4.374, -0.976, 14.923], [-9.782, -2.273, 14.932], [-3.022, 2.052, 14.965], [-0.284, 2.759, 14.964], [-1.659, -0.287, 14.982], [-2.331, 3.584, 17.17], [-0.962, 1.239, 17.172], [-5.052, 2.907, 17.147], [-3.696, 0.553, 17.16], [-7.753, 2.244, 17.139], [-6.4, -0.116, 17.139], [-10.468, 1.58, 17.163], [-9.106, -0.777, 17.146], [-3.009, 2.072, 19.387], [-1.64, -0.262, 19.383], [-5.734, 1.376, 19.367], [-4.372, -0.97, 19.378], [-8.435, 0.73, 19.369], [-7.086, -1.643, 19.37], [-0.272, 2.774, 19.379], [-9.789, -2.277, 19.377]]}}, {"contact_face": "(110)", "contact_strains_percent": [0.0, -2.0], "area_angstrom2": 41.8, "formula": "Al45N45W36", "electron_barrier_eV": 3.16, "hole_barrier_eV": 2.45, "interface_energy_J_per_m2": 3.61, "rough_electron_barrier_at_the_opposite_face_eV": 1.94, "k_mesh": [6, 4, 1], "largest_force_eV_per_angstrom": 0.055, "relaxation_settled": true, "thickest_mixed_layer_angstrom": 0.0, "contact_atoms": 36, "contact_atoms_over_3.6_angstrom_from_the_semiconductors": 24, "structure_from_the_learned_potential": {"lattice_angstrom": [[0.0, 5.38, 0.0], [-7.765, -2.69, 0.0], [0.522, 2.177, 36.451]], "species": ["W", "W", "W", "W", "W", "W", "W", "W", "W", "W", "W", "W", "N", "N", "N", "N", "N", "Al", "Al", "Al", "Al", "Al", "N", "N", "N", "N", "N", "Al", "Al", "Al", "Al", "Al", "N", "N", "N", "N", "N", "Al", "Al", "Al", "Al", "Al", "N", "N", "N", "N", "N", "Al", "Al", "Al", "Al", "Al", "N", "N", "N", "N", "N", "Al", "Al", "Al", "Al", "Al", "N", "N", "N", "N", "N", "Al", "Al", "Al", "Al", "Al", "N", "N", "N", "N", "N", "Al", "Al", "Al", "Al", "Al", "N", "N", "N", "N", "N", "Al", "Al", "Al", "Al", "Al", "N", "N", "N", "N", "N", "Al", "Al", "Al", "Al", "Al", "W", "W", "W", "W", "W", "W", "W", "W", "W", "W", "W", "W", "W", "W", "W", "W", "W", "W", "W", "W", "W", "W", "W", "W"], "cartesian_positions_angstrom": [[-2.647, 0.517, -14.54], [-5.27, 2.243, -14.533], [-0.081, 4.055, -14.536], [-0.065, 1.382, -14.527], [-2.67, 3.196, -14.517], [-5.24, -0.44, -14.513], [-3.935, -1.332, -12.338], [-3.98, 1.391, -12.3], [-1.389, -0.273, -12.297], [-6.514, 0.345, -12.277], [-6.593, 3.065, -12.294], [-1.39, 2.418, -12.256], [-3.119, -0.045, -10.461], [-4.625, 2.714, -10.412], [-0.018, 0.012, -10.308], [-6.242, 0.039, -10.16], [-1.533, 2.637, -10.152], [-4.69, -0.878, -9.683], [-3.084, 1.775, -9.677], [-6.216, 1.813, -9.672], [-1.542, 4.424, -9.641], [-7.757, -0.904, -9.622], [-4.644, -0.904, -7.817], [-3.126, 1.771, -7.809], [-6.206, 1.819, -7.797], [-1.559, 4.489, -7.787], [-7.76, -0.906, -7.749], [-6.207, 0.007, -7.179], [-1.558, 2.678, -7.172], [-4.658, 2.691, -7.164], [-3.111, -0.006, -7.156], [-7.763, -2.689, -7.147], [-6.205, 0.002, -5.293], [-3.108, -0.001, -5.283], [-4.657, 2.692, -5.286], [-0.001, -0.007, -5.274], [-1.56, 2.688, -5.29], [0.001, 1.794, -4.675], [-4.66, -0.896, -4.666], [-6.21, 1.791, -4.667], [-1.555, 4.479, -4.666], [-3.107, 1.793, -4.666], [0.0, 1.793, -2.781], [-4.659, -0.897, -2.781], [-6.212, 1.793, -2.781], [-1.553, 4.483, -2.781], [-3.106, 1.793, -2.781], [-6.212, 0.0, -2.193], [-3.106, 0.0, -2.193], [-4.659, 2.69, -2.193], [0.0, 0.0, -2.193], [-1.553, 2.69, -2.193], [-6.212, 0.0, -0.294], [-3.106, 0.0, -0.294], [-4.659, 2.69, -0.294], [0.0, 0.0, -0.294], [-1.553, 2.69, -0.294], [0.0, 1.793, 0.294], [-4.659, -0.897, 0.294], [-6.212, 1.793, 0.294], [-1.553, 4.483, 0.294], [-3.106, 1.793, 0.294], [0.0, 1.793, 2.193], [-4.659, -0.897, 2.193], [-6.212, 1.793, 2.193], [-1.553, 4.483, 2.193], [-3.106, 1.793, 2.193], [-6.212, 0.0, 2.781], [-3.106, 0.0, 2.781], [-4.659, 2.69, 2.781], [0.0, 0.0, 2.781], [-1.553, 2.69, 2.781], [-6.211, -0.001, 4.686], [-3.105, -0.0, 4.687], [-4.657, 2.691, 4.683], [-0.001, 0.001, 4.682], [-1.554, 2.691, 4.683], [-0.003, 1.795, 5.266], [-4.658, -0.897, 5.271], [-6.212, 1.796, 5.263], [-1.551, 4.483, 5.27], [-3.106, 1.793, 5.268], [-6.213, 1.801, 7.164], [-0.007, 1.799, 7.172], [-3.107, 1.792, 7.177], [-1.545, 4.481, 7.18], [-4.656, -0.898, 7.184], [-6.217, 0.01, 7.74], [-3.096, -0.002, 7.752], [-7.759, -2.68, 7.753], [-4.662, 2.682, 7.753], [-1.559, 2.69, 7.758], [-6.222, 0.021, 9.642], [-3.084, -0.018, 9.671], [-7.756, -2.664, 9.676], [-4.662, 2.671, 9.679], [-1.576, 2.686, 9.692], [-4.669, -0.893, 10.251], [-0.004, 1.836, 10.302], [-1.52, 4.471, 10.307], [-3.122, 1.755, 10.316], [-6.225, 1.801, 10.321], [-2.109, 2.667, 12.88], [-4.721, 1.771, 12.898], [-2.184, -0.008, 12.915], [-7.277, -1.856, 12.912], [-7.29, 0.836, 12.933], [-4.728, -0.92, 13.022], [-0.84, 4.451, 15.124], [-0.844, 1.759, 15.128], [-3.416, 3.55, 15.145], [-3.419, 0.881, 15.146], [-6.022, 2.65, 15.154], [-6.024, -0.028, 15.156], [-4.722, -0.929, 17.404], [-2.135, -0.029, 17.399], [-7.314, -1.825, 17.401], [-4.723, 1.761, 17.402], [-2.133, 2.662, 17.398], [-7.315, 0.862, 17.402], [-3.433, 3.555, 19.671], [-0.841, 4.454, 19.658], [-6.025, 2.654, 19.662], [-3.431, 0.865, 19.664], [-0.845, 1.765, 19.668], [-6.018, -0.034, 19.67]]}, "structure_relaxed_in_r2scan": {"lattice_angstrom": [[0.0, 5.38, 0.0], [-7.765, -2.69, 0.0], [0.542, 2.103, 36.438]], "species": ["W", "W", "W", "W", "W", "W", "W", "W", "W", "W", "W", "W", "N", "N", "N", "N", "N", "Al", "Al", "Al", "Al", "Al", "N", "N", "N", "N", "N", "Al", "Al", "Al", "Al", "Al", "N", "N", "N", "N", "N", "Al", "Al", "Al", "Al", "Al", "N", "N", "N", "N", "N", "Al", "Al", "Al", "Al", "Al", "N", "N", "N", "N", "N", "Al", "Al", "Al", "Al", "Al", "N", "N", "N", "N", "N", "Al", "Al", "Al", "Al", "Al", "N", "N", "N", "N", "N", "Al", "Al", "Al", "Al", "Al", "N", "N", "N", "N", "N", "Al", "Al", "Al", "Al", "Al", "N", "N", "N", "N", "N", "Al", "Al", "Al", "Al", "Al", "W", "W", "W", "W", "W", "W", "W", "W", "W", "W", "W", "W", "W", "W", "W", "W", "W", "W", "W", "W", "W", "W", "W", "W"], "cartesian_positions_angstrom": [[-2.702, 0.537, -14.525], [-5.308, 2.29, -14.518], [-0.124, 4.095, -14.533], [-0.11, 1.409, -14.519], [-2.715, 3.23, -14.509], [-5.288, -0.407, -14.504], [-3.978, -1.307, -12.319], [-4.023, 1.431, -12.318], [-1.425, -0.279, -12.3], [-6.56, 0.402, -12.296], [-6.658, 3.127, -12.283], [-1.421, 2.424, -12.278], [-3.116, -0.048, -10.393], [-4.621, 2.713, -10.342], [-0.018, 0.011, -10.29], [-6.245, 0.032, -10.14], [-1.537, 2.644, -10.129], [-4.687, -0.878, -9.665], [-3.085, 1.776, -9.676], [-6.215, 1.812, -9.684], [-1.546, 4.43, -9.64], [-7.764, -0.902, -9.635], [-4.648, -0.9, -7.774], [-3.121, 1.772, -7.777], [-6.206, 1.818, -7.774], [-1.555, 4.488, -7.759], [-7.759, -0.909, -7.73], [-6.21, 0.009, -7.187], [-1.556, 2.677, -7.182], [-4.657, 2.691, -7.168], [-3.107, -0.006, -7.157], [-7.76, -2.689, -7.154], [-6.207, 0.004, -5.281], [-3.105, -0.001, -5.269], [-4.656, 2.691, -5.273], [0.001, -0.006, -5.263], [-1.557, 2.688, -5.28], [0.002, 1.794, -4.685], [-4.66, -0.896, -4.676], [-6.209, 1.792, -4.676], [-1.553, 4.478, -4.675], [-3.105, 1.793, -4.675], [0.0, 1.793, -2.781], [-4.659, -0.897, -2.781], [-6.212, 1.793, -2.781], [-1.553, 4.483, -2.781], [-3.106, 1.793, -2.781], [-6.212, 0.0, -2.193], [-3.106, 0.0, -2.193], [-4.659, 2.69, -2.193], [0.0, 0.0, -2.193], [-1.553, 2.69, -2.193], [-6.212, 0.0, -0.294], [-3.106, 0.0, -0.294], [-4.659, 2.69, -0.294], [0.0, 0.0, -0.294], [-1.553, 2.69, -0.294], [0.0, 1.793, 0.294], [-4.659, -0.897, 0.294], [-6.212, 1.793, 0.294], [-1.553, 4.483, 0.294], [-3.106, 1.793, 0.294], [0.0, 1.793, 2.193], [-4.659, -0.897, 2.193], [-6.212, 1.793, 2.193], [-1.553, 4.483, 2.193], [-3.106, 1.793, 2.193], [-6.212, 0.0, 2.781], [-3.106, 0.0, 2.781], [-4.659, 2.69, 2.781], [0.0, 0.0, 2.781], [-1.553, 2.69, 2.781], [-6.21, 0.003, 4.679], [-3.102, 0.003, 4.679], [-4.655, 2.694, 4.676], [0.002, 0.005, 4.674], [-1.551, 2.694, 4.676], [-0.0, 1.797, 5.273], [-4.655, -0.893, 5.274], [-6.21, 1.8, 5.269], [-1.547, 4.486, 5.276], [-3.102, 1.797, 5.273], [-6.211, 1.807, 7.161], [-0.003, 1.802, 7.17], [-3.1, 1.797, 7.17], [-1.538, 4.488, 7.175], [-4.651, -0.892, 7.173], [-6.211, 0.015, 7.751], [-3.091, 0.003, 7.766], [-7.754, -2.674, 7.775], [-4.656, 2.689, 7.763], [-1.554, 2.697, 7.774], [-6.211, 0.022, 9.634], [-3.079, -0.008, 9.662], [-7.746, -2.663, 9.689], [-4.653, 2.684, 9.661], [-1.561, 2.696, 9.686], [-4.651, -0.887, 10.265], [0.007, 1.839, 10.302], [-1.518, 4.48, 10.322], [-3.116, 1.768, 10.306], [-6.2, 1.8, 10.311], [-2.148, 2.638, 12.872], [-4.743, 1.727, 12.899], [-2.226, -0.041, 12.92], [-7.336, -1.925, 12.917], [-7.298, 0.766, 12.919], [-4.785, -0.959, 12.998], [-0.876, 4.4, 15.131], [-0.88, 1.715, 15.137], [-3.45, 3.505, 15.15], [-3.459, 0.831, 15.154], [-6.058, 2.606, 15.156], [-6.061, -0.073, 15.16], [-4.753, -0.973, 17.416], [-2.167, -0.078, 17.415], [-7.343, -1.868, 17.406], [-4.755, 1.718, 17.411], [-2.166, 2.61, 17.407], [-7.35, 0.82, 17.417], [-3.461, 3.511, 19.669], [-0.872, 4.408, 19.647], [-6.054, 2.615, 19.658], [-3.46, 0.823, 19.663], [-0.87, 1.718, 19.667], [-6.047, -0.072, 19.664]]}}, {"contact_face": "(211)", "contact_strains_percent": [4.0, -2.0], "area_angstrom2": 25.1, "formula": "Al27N27W18", "electron_barrier_eV": 2.44, "hole_barrier_eV": 3.17, "interface_energy_J_per_m2": 3.55, "rough_electron_barrier_at_the_opposite_face_eV": 2.87, "k_mesh": [6, 6, 1], "largest_force_eV_per_angstrom": 0.074, "relaxation_settled": true, "thickest_mixed_layer_angstrom": 0.0, "contact_atoms": 18, "contact_atoms_over_3.6_angstrom_from_the_semiconductors": 10, "structure_from_the_learned_potential": {"lattice_angstrom": [[0.0, 5.38, 0.0], [-4.659, -2.69, 0.0], [-0.838, -2.221, 34.527]], "species": ["W", "W", "W", "W", "W", "W", "N", "N", "N", "Al", "Al", "Al", "N", "N", "N", "Al", "Al", "Al", "N", "N", "N", "Al", "Al", "Al", "N", "N", "N", "Al", "Al", "Al", "N", "N", "N", "Al", "Al", "Al", "N", "N", "N", "Al", "Al", "Al", "N", "N", "N", "Al", "Al", "Al", "N", "N", "N", "Al", "Al", "Al", "N", "N", "N", "Al", "Al", "Al", "W", "W", "W", "W", "W", "W", "W", "W", "W", "W", "W", "W"], "cartesian_positions_angstrom": [[-2.56, 2.086, -14.666], [-0.204, 3.446, -14.61], [-2.141, -0.388, -13.305], [-4.494, -1.69, -13.303], [-1.776, 2.545, -12.178], [-4.063, 1.221, -12.089], [-4.607, 2.604, -10.294], [-3.151, 0.081, -10.288], [-1.557, 2.683, -10.186], [-1.576, -0.84, -9.726], [-4.618, -0.951, -9.723], [-3.109, 1.788, -9.538], [-1.562, -0.886, -7.813], [-4.654, -0.913, -7.812], [-3.102, 1.794, -7.699], [-1.534, 2.7, -7.178], [-3.11, -0.017, -7.163], [-0.016, 0.003, -7.162], [-3.107, -0.009, -5.274], [-0.008, 0.002, -5.274], [-1.544, 2.694, -5.283], [-0.001, 1.792, -4.67], [-1.554, 4.481, -4.67], [-3.104, 1.793, -4.686], [0.0, 1.793, -2.781], [-1.553, 4.483, -2.781], [-3.106, 1.793, -2.781], [-3.106, 0.0, -2.193], [0.0, 0.0, -2.193], [-1.553, 2.69, -2.193], [-3.106, 0.0, -0.294], [0.0, 0.0, -0.294], [-1.553, 2.69, -0.294], [0.0, 1.793, 0.294], [-1.553, 4.483, 0.294], [-3.106, 1.793, 0.294], [0.0, 1.793, 2.193], [-1.553, 4.483, 2.193], [-3.106, 1.793, 2.193], [-3.106, 0.0, 2.781], [0.0, 0.0, 2.781], [-1.553, 2.69, 2.781], [-3.111, -0.003, 4.686], [0.0, 0.006, 4.696], [-1.549, 2.688, 4.695], [0.003, 1.796, 5.278], [-1.557, 4.486, 5.25], [-3.106, 1.789, 5.251], [-1.562, -0.889, 7.158], [-3.104, 1.783, 7.159], [-4.651, -0.891, 7.229], [-0.0, 5.35, 7.721], [-1.579, 2.708, 7.723], [-3.08, 0.016, 7.756], [-4.655, 2.648, 9.624], [-1.589, 2.718, 9.627], [-3.066, 0.022, 9.739], [-0.018, 1.783, 10.009], [-3.103, 1.875, 10.357], [-1.479, 4.448, 10.371], [-3.356, -0.123, 12.251], [-1.004, 1.24, 12.433], [-0.629, 4.136, 13.415], [-2.966, 2.8, 13.417], [-0.275, 1.659, 14.796], [-2.615, 0.307, 14.789], [-4.538, 1.884, 16.033], [-2.213, 3.236, 16.032], [-4.151, -0.575, 17.358], [-1.82, 0.771, 17.34], [-3.755, 2.34, 18.658], [-1.43, 3.695, 18.659]]}, "structure_relaxed_in_r2scan": {"lattice_angstrom": [[0.0, 5.38, 0.0], [-4.659, -2.69, 0.0], [-0.836, -2.216, 34.614]], "species": ["W", "W", "W", "W", "W", "W", "N", "N", "N", "Al", "Al", "Al", "N", "N", "N", "Al", "Al", "Al", "N", "N", "N", "Al", "Al", "Al", "N", "N", "N", "Al", "Al", "Al", "N", "N", "N", "Al", "Al", "Al", "N", "N", "N", "Al", "Al", "Al", "N", "N", "N", "Al", "Al", "Al", "N", "N", "N", "Al", "Al", "Al", "N", "N", "N", "Al", "Al", "Al", "W", "W", "W", "W", "W", "W", "W", "W", "W", "W", "W", "W"], "cartesian_positions_angstrom": [[-2.616, 2.064, -14.679], [-0.266, 3.42, -14.611], [-2.2, -0.427, -13.338], [-4.568, -1.706, -13.328], [-1.864, 2.498, -12.177], [-4.082, 1.208, -12.08], [-4.618, 2.61, -10.247], [-3.156, 0.076, -10.24], [-1.552, 2.69, -10.205], [-1.583, -0.837, -9.725], [-4.622, -0.954, -9.723], [-3.11, 1.793, -9.544], [-1.562, -0.892, -7.791], [-4.659, -0.907, -7.79], [-3.097, 1.8, -7.689], [-1.534, 2.701, -7.172], [-3.11, -0.015, -7.172], [-0.016, 0.004, -7.171], [-3.107, -0.007, -5.27], [-0.006, 0.002, -5.269], [-1.543, 2.696, -5.269], [0.0, 1.793, -4.678], [-1.553, 4.484, -4.677], [-3.104, 1.794, -4.693], [0.0, 1.793, -2.781], [-1.553, 4.483, -2.781], [-3.106, 1.793, -2.781], [-3.106, 0.0, -2.193], [0.0, 0.0, -2.193], [-1.553, 2.69, -2.193], [-3.106, 0.0, -0.294], [0.0, 0.0, -0.294], [-1.553, 2.69, -0.294], [0.0, 1.793, 0.294], [-1.553, 4.483, 0.294], [-3.106, 1.793, 0.294], [0.0, 1.793, 2.193], [-1.553, 4.483, 2.193], [-3.106, 1.793, 2.193], [-3.106, 0.0, 2.781], [0.0, 0.0, 2.781], [-1.553, 2.69, 2.781], [-3.107, -0.002, 4.677], [0.002, 0.004, 4.687], [-1.548, 2.689, 4.686], [0.006, 1.796, 5.284], [-1.555, 4.487, 5.263], [-3.103, 1.788, 5.263], [-1.559, -0.887, 7.157], [-3.098, 1.781, 7.158], [-4.65, -0.892, 7.205], [0.007, 5.354, 7.744], [-1.57, 2.708, 7.746], [-3.085, 0.01, 7.79], [-4.626, 2.649, 9.625], [-1.571, 2.74, 9.629], [-3.084, 0.009, 9.737], [-0.027, 1.774, 10.099], [-3.069, 1.856, 10.367], [-1.476, 4.485, 10.385], [-3.392, -0.128, 12.368], [-1.028, 1.253, 12.513], [-0.684, 4.118, 13.502], [-3.033, 2.798, 13.509], [-0.312, 1.658, 14.87], [-2.662, 0.304, 14.869], [-4.598, 1.868, 16.119], [-2.273, 3.216, 16.122], [-4.205, -0.594, 17.435], [-1.868, 0.758, 17.421], [-3.808, 2.322, 18.728], [-1.482, 3.679, 18.728]]}}, {"contact_face": "(110)", "contact_strains_percent": [6.1, -5.0], "area_angstrom2": 50.1, "formula": "Al54N54W42", "electron_barrier_eV": 2.79, "hole_barrier_eV": 2.82, "interface_energy_J_per_m2": 3.21, "rough_electron_barrier_at_the_opposite_face_eV": 2.47, "k_mesh": [6, 4, 1], "largest_force_eV_per_angstrom": 0.048, "relaxation_settled": true, "thickest_mixed_layer_angstrom": 0.0, "contact_atoms": 42, "contact_atoms_over_3.6_angstrom_from_the_semiconductors": 28, "structure_from_the_learned_potential": {"lattice_angstrom": [[0.0, 5.38, 0.0], [-9.318, 0.0, 0.0], [-1.282, -0.791, 36.209]], "species": ["W", "W", "W", "W", "W", "W", "W", "W", "W", "W", "W", "W", "W", "W", "N", "N", "N", "N", "N", "N", "Al", "Al", "Al", "Al", "Al", "Al", "N", "N", "N", "N", "N", "N", "Al", "Al", "Al", "Al", "Al", "Al", "N", "N", "N", "N", "N", "N", "Al", "Al", "Al", "Al", "Al", "Al", "N", "N", "N", "N", "N", "N", "Al", "Al", "Al", "Al", "Al", "Al", "N", "N", "N", "N", "N", "N", "Al", "Al", "Al", "Al", "Al", "Al", "N", "N", "N", "N", "N", "N", "Al", "Al", "Al", "Al", "Al", "Al", "N", "N", "N", "N", "N", "N", "Al", "Al", "Al", "Al", "Al", "Al", "N", "N", "N", "N", "N", "N", "Al", "Al", "Al", "Al", "Al", "Al", "N", "N", "N", "N", "N", "N", "Al", "Al", "Al", "Al", "Al", "Al", "W", "W", "W", "W", "W", "W", "W", "W", "W", "W", "W", "W", "W", "W", "W", "W", "W", "W", "W", "W", "W", "W", "W", "W", "W", "W", "W", "W"], "cartesian_positions_angstrom": [[-7.143, 4.131, -14.554], [-5.82, 1.818, -14.555], [-3.14, 2.581, -14.537], [-8.453, 1.052, -14.548], [-0.465, 3.361, -14.543], [-4.469, 4.898, -14.535], [-1.806, 0.269, -14.528], [-5.15, 3.253, -12.4], [-1.117, 1.948, -12.4], [-3.812, 0.991, -12.342], [-2.455, 4.165, -12.306], [-6.45, 0.202, -12.283], [-9.116, 5.028, -12.288], [-7.784, 2.632, -12.248], [-3.097, 5.369, -10.359], [-1.554, 2.706, -10.338], [-4.658, 2.678, -10.315], [-9.298, 5.357, -10.197], [-6.219, 0.021, -10.193], [-7.76, 2.686, -10.174], [-4.654, 4.49, -9.699], [-3.084, 1.81, -9.692], [-9.304, 1.783, -9.662], [-6.202, 1.802, -9.648], [-1.523, 4.49, -9.651], [-7.749, 4.478, -9.63], [-3.105, 1.786, -7.818], [-4.649, 4.479, -7.81], [-1.565, 4.477, -7.786], [-0.014, 1.793, -7.779], [-6.202, 1.798, -7.765], [-7.763, 4.483, -7.748], [-3.111, -0.001, -7.172], [-4.654, 2.692, -7.172], [-6.204, -0.0, -7.169], [-0.002, -0.002, -7.163], [-7.766, 2.686, -7.161], [-1.559, 2.685, -7.164], [-6.206, 5.377, -5.28], [-7.767, 2.684, -5.275], [-3.108, 5.381, -5.288], [-4.653, 2.691, -5.285], [-0.005, -0.002, -5.278], [-1.558, 2.689, -5.282], [-7.764, 4.481, -4.676], [-0.002, 1.792, -4.672], [-4.658, 4.482, -4.672], [-6.21, 1.792, -4.676], [-1.555, 4.483, -4.673], [-3.107, 1.792, -4.67], [-7.765, 4.483, -2.781], [0.0, 1.793, -2.781], [-4.659, 4.483, -2.781], [-6.212, 1.793, -2.781], [-1.553, 4.483, -2.781], [-3.106, 1.793, -2.781], [-6.212, 5.38, -2.193], [-7.765, 2.69, -2.193], [-3.106, 5.38, -2.193], [-4.659, 2.69, -2.193], [0.0, 0.0, -2.193], [-1.553, 2.69, -2.193], [-6.212, 5.38, -0.294], [-7.765, 2.69, -0.294], [-3.106, 5.38, -0.294], [-4.659, 2.69, -0.294], [0.0, 0.0, -0.294], [-1.553, 2.69, -0.294], [-7.765, 4.483, 0.294], [0.0, 1.793, 0.294], [-4.659, 4.483, 0.294], [-6.212, 1.793, 0.294], [-1.553, 4.483, 0.294], [-3.106, 1.793, 0.294], [-7.765, 4.483, 2.193], [0.0, 1.793, 2.193], [-4.659, 4.483, 2.193], [-6.212, 1.793, 2.193], [-1.553, 4.483, 2.193], [-3.106, 1.793, 2.193], [-6.212, 5.38, 2.781], [-7.765, 2.69, 2.781], [-3.106, 5.38, 2.781], [-4.659, 2.69, 2.781], [0.0, 0.0, 2.781], [-1.553, 2.69, 2.781], [-6.213, 5.38, 4.684], [-7.77, 2.692, 4.684], [-3.102, 5.377, 4.688], [-4.655, 2.687, 4.686], [-0.003, 0.003, 4.687], [-1.551, 2.69, 4.69], [-7.77, 4.487, 5.263], [-0.001, 1.793, 5.272], [-4.658, 4.483, 5.258], [-6.216, 1.797, 5.255], [-1.549, 4.481, 5.273], [-3.101, 1.79, 5.266], [-6.22, 1.805, 7.157], [-4.658, 4.482, 7.165], [-7.774, 4.498, 7.172], [-3.097, 1.78, 7.184], [0.001, 1.796, 7.192], [-1.544, 4.474, 7.198], [-4.66, 2.683, 7.721], [-6.213, 0.013, 7.722], [-3.107, 5.361, 7.746], [-7.764, 2.71, 7.744], [-1.552, 2.68, 7.763], [0.001, 0.009, 7.769], [-4.646, 2.671, 9.627], [-6.196, 0.036, 9.627], [-7.758, 2.748, 9.669], [-3.102, 5.327, 9.684], [-1.553, 2.663, 9.722], [-0.003, 0.026, 9.729], [-4.682, 4.456, 10.258], [-3.126, 1.74, 10.262], [-6.2, 1.831, 10.277], [-1.544, 4.455, 10.297], [-7.717, 4.551, 10.31], [-9.274, 1.828, 10.316], [-1.757, 2.586, 12.615], [-3.105, 4.931, 12.658], [-0.403, 0.219, 12.669], [-4.442, 1.833, 12.759], [-8.396, 3.263, 12.765], [-5.774, 4.087, 12.823], [-7.083, 0.971, 12.822], [-1.102, 4.098, 14.886], [-2.41, 1.034, 14.886], [-3.725, 3.351, 14.919], [-9.104, 1.78, 14.925], [-5.063, 0.272, 14.959], [-7.769, 4.853, 14.971], [-6.418, 2.56, 14.986], [-0.438, 0.257, 17.168], [-8.425, 3.33, 17.179], [-7.084, 1.025, 17.187], [-3.081, 4.87, 17.168], [-1.76, 2.564, 17.163], [-5.74, 4.103, 17.188], [-4.406, 1.798, 17.18], [-1.094, 4.107, 19.414], [-9.083, 1.8, 19.415], [-7.748, 4.869, 19.418], [-3.75, 3.332, 19.431], [-2.423, 1.027, 19.42], [-6.413, 2.567, 19.422], [-5.079, 0.261, 19.431]]}, "structure_relaxed_in_r2scan": {"lattice_angstrom": [[0.0, 5.38, 0.0], [-9.318, 0.0, 0.0], [-1.279, -0.746, 36.235]], "species": ["W", "W", "W", "W", "W", "W", "W", "W", "W", "W", "W", "W", "W", "W", "N", "N", "N", "N", "N", "N", "Al", "Al", "Al", "Al", "Al", "Al", "N", "N", "N", "N", "N", "N", "Al", "Al", "Al", "Al", "Al", "Al", "N", "N", "N", "N", "N", "N", "Al", "Al", "Al", "Al", "Al", "Al", "N", "N", "N", "N", "N", "N", "Al", "Al", "Al", "Al", "Al", "Al", "N", "N", "N", "N", "N", "N", "Al", "Al", "Al", "Al", "Al", "Al", "N", "N", "N", "N", "N", "N", "Al", "Al", "Al", "Al", "Al", "Al", "N", "N", "N", "N", "N", "N", "Al", "Al", "Al", "Al", "Al", "Al", "N", "N", "N", "N", "N", "N", "Al", "Al", "Al", "Al", "Al", "Al", "N", "N", "N", "N", "N", "N", "Al", "Al", "Al", "Al", "Al", "Al", "W", "W", "W", "W", "W", "W", "W", "W", "W", "W", "W", "W", "W", "W", "W", "W", "W", "W", "W", "W", "W", "W", "W", "W", "W", "W", "W", "W"], "cartesian_positions_angstrom": [[-7.119, 4.076, -14.537], [-5.797, 1.765, -14.542], [-3.119, 2.526, -14.546], [-8.429, 1.005, -14.542], [-0.444, 3.312, -14.53], [-4.457, 4.828, -14.532], [-1.778, 0.22, -14.537], [-5.106, 3.152, -12.329], [-1.103, 1.916, -12.392], [-3.8, 0.87, -12.391], [-2.441, 4.103, -12.337], [-6.416, 0.152, -12.266], [-9.104, 5.013, -12.263], [-7.763, 2.596, -12.253], [-3.095, 5.382, -10.348], [-1.548, 2.679, -10.323], [-4.668, 2.726, -10.237], [-9.29, 5.334, -10.179], [-6.22, 0.027, -10.162], [-7.761, 2.679, -10.148], [-4.652, 4.517, -9.676], [-3.095, 1.811, -9.699], [-9.297, 1.772, -9.662], [-6.204, 1.809, -9.647], [-1.529, 4.478, -9.662], [-7.736, 4.464, -9.623], [-3.106, 1.792, -7.795], [-4.648, 4.493, -7.77], [-1.568, 4.476, -7.774], [-0.014, 1.79, -7.759], [-6.204, 1.802, -7.738], [-7.762, 4.484, -7.725], [-3.108, 0.006, -7.171], [-4.655, 2.699, -7.176], [-6.206, 0.006, -7.167], [-0.004, -0.004, -7.171], [-7.766, 2.686, -7.166], [-1.559, 2.684, -7.171], [-6.208, 5.381, -5.266], [-7.768, 2.686, -5.265], [-3.104, 5.385, -5.274], [-4.652, 2.694, -5.274], [-0.006, -0.001, -5.271], [-1.557, 2.692, -5.274], [-7.765, 4.482, -4.684], [-0.002, 1.792, -4.68], [-4.658, 4.486, -4.679], [-6.21, 1.795, -4.682], [-1.555, 4.484, -4.678], [-3.107, 1.796, -4.676], [-7.765, 4.483, -2.781], [0.0, 1.793, -2.781], [-4.659, 4.483, -2.781], [-6.212, 1.793, -2.781], [-1.553, 4.483, -2.781], [-3.106, 1.793, -2.781], [-6.212, 5.38, -2.193], [-7.765, 2.69, -2.193], [-3.106, 5.38, -2.193], [-4.659, 2.69, -2.193], [0.0, 0.0, -2.193], [-1.553, 2.69, -2.193], [-6.212, 5.38, -0.294], [-7.765, 2.69, -0.294], [-3.106, 5.38, -0.294], [-4.659, 2.69, -0.294], [0.0, 0.0, -0.294], [-1.553, 2.69, -0.294], [-7.765, 4.483, 0.294], [0.0, 1.793, 0.294], [-4.659, 4.483, 0.294], [-6.212, 1.793, 0.294], [-1.553, 4.483, 0.294], [-3.106, 1.793, 0.294], [-7.765, 4.483, 2.193], [0.0, 1.793, 2.193], [-4.659, 4.483, 2.193], [-6.212, 1.793, 2.193], [-1.553, 4.483, 2.193], [-3.106, 1.793, 2.193], [-6.212, 5.38, 2.781], [-7.765, 2.69, 2.781], [-3.106, 5.38, 2.781], [-4.659, 2.69, 2.781], [0.0, 0.0, 2.781], [-1.553, 2.69, 2.781], [-6.214, 5.38, 4.679], [-7.769, 2.692, 4.678], [-3.105, 5.377, 4.681], [-4.658, 2.687, 4.68], [-0.003, 0.003, 4.68], [-1.554, 2.69, 4.682], [-7.77, 4.486, 5.271], [-0.001, 1.794, 5.276], [-4.66, 4.482, 5.268], [-6.217, 1.795, 5.268], [-1.551, 4.481, 5.276], [-3.104, 1.79, 5.272], [-6.222, 1.8, 7.163], [-4.66, 4.479, 7.166], [-7.774, 4.493, 7.168], [-3.1, 1.783, 7.176], [-0.001, 1.798, 7.179], [-1.547, 4.477, 7.183], [-4.662, 2.68, 7.747], [-6.216, 0.006, 7.75], [-3.106, 5.364, 7.762], [-7.769, 2.707, 7.768], [-1.552, 2.684, 7.775], [0.0, 0.01, 7.778], [-4.644, 2.674, 9.635], [-6.197, 0.024, 9.638], [-7.757, 2.74, 9.672], [-3.094, 5.345, 9.667], [-1.545, 2.676, 9.691], [0.006, 0.028, 9.692], [-4.66, 4.464, 10.274], [-3.104, 1.756, 10.277], [-6.199, 1.827, 10.297], [-1.532, 4.467, 10.303], [-7.735, 4.548, 10.325], [-9.286, 1.826, 10.331], [-1.717, 2.591, 12.681], [-3.056, 4.937, 12.713], [-0.375, 0.234, 12.716], [-4.399, 1.85, 12.79], [-8.366, 3.282, 12.786], [-5.734, 4.114, 12.852], [-7.053, 0.992, 12.841], [-1.071, 4.084, 14.95], [-2.386, 1.021, 14.942], [-3.71, 3.343, 14.966], [-9.07, 1.774, 14.984], [-5.053, 0.275, 14.992], [-7.748, 4.849, 15.02], [-6.4, 2.562, 15.018], [-0.414, 0.251, 17.225], [-8.399, 3.324, 17.228], [-7.06, 1.022, 17.236], [-3.062, 4.866, 17.211], [-1.737, 2.558, 17.217], [-5.719, 4.099, 17.229], [-4.386, 1.796, 17.217], [-1.069, 4.107, 19.46], [-9.061, 1.79, 19.469], [-7.723, 4.856, 19.468], [-3.73, 3.329, 19.471], [-2.397, 1.034, 19.465], [-6.398, 2.544, 19.466], [-5.061, 0.247, 19.47]]}}], "run_times": ["structure search with the learned potential PET-MAD, 4 runs (72 to 174 atoms): 302 to 825 s each on 16 vCPUs (AMD EPYC, Intel Xeon).", "r²SCAN relaxation in our DFT code, 4 runs (72 to 174 atoms): 87 to 435 s each on 16 vCPUs (AMD EPYC, Intel Xeon).", "r²SCAN single point in our DFT code (174 atoms): 750 s on 16 vCPUs (AMD EPYC).", "r²SCAN single point in our DFT code, 3 runs (72 to 150 atoms): 65 to 190 s each on 16 vCPUs (AMD EPYC)."]}